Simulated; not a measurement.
{"formula": "Sr2Ag2F7", "space_group": "C2/m", "property": "band gap", "method": {"name": "HSE06, without phonons or spin–orbit coupling", "program": "dft", "known_error": "We have no test on such magnets, and in our tests on 44 magnetic insulators of 3d metals HSE06 missed the measured gap by 0.7 eV on average."}, "notes": ["Whether the gap is direct is judged in the zone of the magnetic cell, which is twice as large as the crystal's primitive cell and folds its bands.", "The remaining notes are on the crystal's structure and ground state.", "r²SCAN can choose the wrong magnetic order, or give one to a crystal that really has none."], "values": {"band_gap_eV": 1.36, "gap_type": "direct", "least_direct_gap_eV": 1.36, "sizes_of_the_largest_moments_within_atomic_spheres_μB": {"Ag": 0.3, "F": 0.2}}, "structure": {"cell": {"a": 7.189, "b": 11.133, "c": 5.803, "beta": 101.85}, "sites": [["Ag", "4i", 0.2517, 0, 0.372], ["Sr", "4g", 0, 0.3177, 0], ["F", "2c", 0, 0, 0.5], ["F", "4i", 0.4647, 0, 0.7518], ["F", "8j", 0.2343, 0.1836, 0.2026]], "relaxed_in": "r²SCAN", "starting_structure": "a calculated one from the Alexandria database"}, "ground_state": {"method": "r²SCAN", "program": "dft", "energy_above_hull_meV_per_atom": 161, "band_gap_eV": 0.74, "magnetic_order": "antiferromagnetic"}, "run_times": {"this_property": ["HSE06 single point with band energies (22 atoms, 18 k-points, bands at 8 k-points, spin-polarised): 62 s on 16 vCPUs (AMD EPYC)."]}}